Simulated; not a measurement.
{"formula": "YNiIrGe2", "space_group": "I-4m2", "property": "relaxed structure and formation energy", "method": {"name": "r²SCAN", "program": "dft", "known_error": "On magnetic metals in our tests, it missed measured formation enthalpies by 0.08 eV per atom and volumes by 2% on average. Its competing phases and elements may have used any of our builds. Put on one zero, their energies agreed within 0.13 meV per atom in nine of ten, but about one magnetic run in fifty ended in another state."}, "notes": ["A learned potential took the relaxation's first steps, and DFT finished it. No distortion of lower symmetry was looked for, except any that an order of spins or orbitals brings, so the crystal may be unstable against one.", "The values with spin–orbit coupling rest on a further run, with no atom moved and the spins started along c. All the others leave it out.", "The hull is built from a list of measured and predicted phases of these elements, in the same method. Most of those were relaxed by a learned potential and then loosely by DFT, which in a few left the potential's cell as it was.", "In our tests the cohesive energies of 22 transition metals missed by 0.4 eV per atom on average, and a compound carries its elements' errors in proportion.", "The states at the Fermi level are averaged over about 0.1 eV.", "The formation energy is relative to hcp Y (ferromagnetic in r²SCAN, unlike the real metal; the moments lower that metal by about 40 meV per Y atom), ferromagnetic fcc Ni, fcc Ir and diamond Ge.", "r²SCAN can give a metal moments that are too large, or that the real one lacks, and can choose the wrong order."], "structure": {"cell": {"a": 4.055, "c": 10.256}, "sites": [["Y", "2a", 0, 0, 0], ["Ni", "2c", 0, 0.5, 0.25], ["Ir", "2d", 0, 0.5, 0.75], ["Ge", "4e", 0, 0, 0.3781]], "relaxed_in": "r²SCAN", "before_relaxation": {"source": "a calculated one from the Alexandria database", "space_group": "I-4m2", "cell": {"a": 4.096, "c": 10.291}, "sites": [["Y", "2a", 0, 0, 0], ["Ni", "2c", 0, 0.5, 0.25], ["Ir", "2d", 0, 0.5, 0.75], ["Ge", "4e", 0, 0, 0.378]]}}, "values": {"formation_energy_eV_per_atom": -0.734, "energy_above_hull_meV_per_atom": 79, "cohesive_energy_eV_per_atom": 5.47, "band_gap_eV": 0.0, "states_at_fermi_level_per_eV_per_atom": 0.35, "unenhanced_sommerfeld_coefficient_mJ_per_K2_per_mol_of_atoms": 0.83, "density_g_per_cm3": 9.55, "volume_Å3_per_atom": 16.86, "magnetic_order": "antiferromagnetic", "kind_of_order_is_decided_in_this_method": true, "net_moment_μB_per_formula_unit": 0.0, "formation_energy_with_spin_orbit_eV_per_atom": -0.729, "band_gap_with_spin_orbit_eV": 0.0, "states_at_fermi_level_with_spin_orbit_per_eV_per_atom": 0.38, "dimensions_of_bonding": 3, "is_polar": false, "nearest_neighbours_Å": {"Ir–Ge": 2.42, "Ni–Ge": 2.42, "Y–Ge": 3.13}, "neighbours": {"Y": "8 Ge at 3.13 Å, 4 Ni at 3.27 Å and 4 Ir at 3.27 Å", "Ni": "4 Ge at 2.42 Å, 4 Ir at 2.87 Å and 4 Y at 3.27 Å", "Ir": "4 Ge at 2.42 Å, 4 Ni at 2.87 Å and 4 Y at 3.27 Å", "Ge": "2 Ni at 2.42 Å, 2 Ir at 2.42 Å, 1 Ge at 2.50 Å and 4 Y at 3.13 Å"}, "lowest_mixture_of_other_formulas": [{"formula": "Y4Ir7Ge6", "space_group": "Im-3m", "share_of_atoms": 0.425, "formation_energy_eV_per_atom": -0.942, "structure_is_by_analogy": true}, {"formula": "YNi2Ge2", "space_group": "I4/mmm", "share_of_atoms": 0.375, "formation_energy_eV_per_atom": -0.717, "structure_is_from": "the Materials Project"}, {"formula": "NiGe", "space_group": "Pnma", "share_of_atoms": 0.1, "formation_energy_eV_per_atom": -0.263, "structure_is_from": "the Materials Project"}, {"formula": "YIrGe2", "space_group": "Immm", "share_of_atoms": 0.1, "formation_energy_eV_per_atom": -0.875, "structure_is_from": "the Materials Project"}], "energy_above_that_mixture_meV_per_atom": 49}, "notes_on_the_results": {"notes": ["The crystal lies 79 meV per atom above another structure of this formula, one built by analogy with a form of CeNiIrGe₂, in space group P4/nmm. That structure has a formation energy of −0.812 eV per atom and 16.5 Å³ per atom, and is listed with 10 atoms in its primitive cell. On its own mesh of k-points, that structure's gap is zero in r²SCAN."]}, "run_times": {"relaxation_and_ground_state": ["The learned potential PET-OMat, first guess at the structure, which DFT may not use (5 atoms): 15 s on 4 vCPUs (AMD EPYC).", "r²SCAN single point, 12 runs: from 9 s (5 atoms, 400 k-points, light settings) to 41 s (5 atoms, 1,125 k-points, spin-polarised) on 4 vCPUs (Intel Xeon), summing to 4.8 min.", "r²SCAN single point, 2 runs (spin-polarised): 25 s (10 atoms, 576 k-points) and 27 s (20 atoms, 100 k-points, light settings) on 16 vCPUs (Intel Xeon).", "r²SCAN relaxation (5 atoms, 512 k-points, spin-polarised, 6 steps): 36 s on 4 vCPUs (Intel Xeon).", "r²SCAN single point, 2 runs (10 atoms, 288 k-points, spin-polarised, light settings): 51 to 84 s each on 16 vCPUs (Intel Xeon).", "r²SCAN single point with band energies (10 atoms, 576 k-points, bands at 148 k-points, spin-polarised): 47 s on 16 vCPUs (Intel Xeon).", "r²SCAN single point with density of states (10 atoms, 147 k-points, 1,176-point k-mesh for the density of states, spin-polarised): 17 s on 16 vCPUs (AMD EPYC).", "r²SCAN+SOC single point with density of states (10 atoms, 147 k-points, 1,176-point k-mesh for the density of states): 58 s on 16 vCPUs (Intel Xeon).", "Together these used 1.8 vCPU-hours."]}}